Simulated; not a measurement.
{"formula": "Li2S", "space_group": "Fm-3m", "property": "relaxed structure and ground state", "method": {"name": "r²SCAN0", "program": "dft", "in_general": "The crystal is relaxed with density functional theory in a plane-wave PAW code, using r²SCAN0, a hybrid of r²SCAN with a quarter of exact exchange, with spin. DFT starts from a learned potential's guess (PET-MAD or PET-OMat) where that lies near the starting structure, and from the starting structure too where the guess goes far. A few collinear magnetic orders are tried wherever a moment survives, and the relaxation keeps the starting symmetry unless such an order lowers it. All this is at 0 K, for perfectly ordered crystals, without zero-point energy, spin–orbit coupling, a Hubbard U or long-range dispersion forces. Here r²SCAN relaxes each crystal first and searches its magnetic orders. r²SCAN0 then relaxes it again on a coarser k-mesh, and its energy is corrected to the usual mesh by the change that r²SCAN shows between the two. In HSE06, where we tested it, that leaves an error of about 2 meV per atom in an insulator, and up to 20 in a metal. Where both functionals give a crystal no moments and a gap of over 0.15 eV, and r²SCAN shows that the coarser mesh displaces its structure, that is corrected in the same way."}, "values": {"volume_Å3_per_atom": 15.2, "density_g_per_cm3": 1.67, "formation_energy_eV_per_atom": -1.569, "band_gap_eV": 5.3, "least_direct_gap_eV": 6.48, "magnetic_order": "none"}, "structure": {"cell": {"a": 5.671}, "sites": [["Li", "8c", 0.25, 0.25, 0.25], ["S", "4a", 0, 0, 0]], "relaxed_in": "r²SCAN0", "starting_structure": "a measured one from the Crystallography Open Database", "before_relaxation": {"space_group": "Fm-3m", "cell": {"a": 5.723}, "sites": [["Li", "8c", 0.25, 0.25, 0.25], ["S", "4a", 0, 0, 0]]}}, "measured": ["Measured at an unlisted temperature: a = 5.723 Å (Solid State Ionics, Proc. Symp. A2 Int. Conf. Adv. Mater. 1991, 325, 1992; COD 1539542). The relaxed volume is 2.7% smaller."], "notes_on_the_results": {"notes": ["Relaxed Li₂S: space group Fm-3m, 3 atoms in the primitive cell, 15.20 Å³ per atom, 1.67 g/cm³", "Neighbours: Li has 4 S at 2.46 Å [LiS₄ tetrahedron]. S has 8 Li at 2.46 Å [SLi₈ cube]. The shortest Li–Li distance is 2.84 Å.", "Formation energy: −1.569 eV per atom, from bcc Li (space group Im-3m) and orthorhombic S₈ (space group Fddd).", "Magnetism: no moments.", "r²SCAN had relaxed the crystal to 15.35 Å³ per atom.", "Band gap (r²SCAN0): 5.30 eV, indirect, from Γ to X. The least direct gap is 6.48 eV, at Γ. On this structure r²SCAN's gap is 3.87 eV, and its least direct gap is 5.01 eV."]}, "run_times": {"this_calculation": ["r²SCAN single point, 4 runs (3 atoms): from 3 s (9×9×9 k-mesh) to 4 s (4×4×4 k-mesh) on 4 vCPUs (Intel Xeon), summing to 15 s.", "r²SCAN relaxation (3 atoms, 6×6×6 k-mesh, 4 steps): 3 s on 4 vCPUs (Intel Xeon).", "r²SCAN0 relaxation (3 atoms, 4×4×4 k-mesh, 4 steps): 6 s on 16 vCPUs (AMD EPYC).", "r²SCAN single point with band energies, 2 runs (3 atoms, 6×6×6 k-mesh): 3 s (bands at 52 k-points) and 4 s (bands at 5 k-points) on 4 vCPUs (Intel Xeon).", "r²SCAN0 single point with band energies (3 atoms, 5×5×5 k-mesh, bands at 1 k-point): 4 s on 16 vCPUs (AMD EPYC).", "Together these used 4.3 vCPU-minutes."]}}